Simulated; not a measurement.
{"formula": "Ba2TiSe2S2", "space_group": "I4/mmm", "property": "band gap under pressure", "method": {"name": "r²SCAN+rVV10, from cells of slightly less and more volume with the shape and atoms relaxed, at 0 K", "program": "dft", "known_error": "In our tests of r²SCAN on nine mostly stiff crystals without moments, the gap's dE/d ln V was on average 1.0 eV from the measured one and its dE/dP 7 meV per GPa, though a soft crystal's error per GPa can be many times that."}, "caution": "The crystal's structure or ground state is in some doubt; see the notes after the results.", "structure": {"cell": {"a": 4.782, "c": 16.252}, "sites": [["Ba", "4e", 0, 0, 0.3616], ["Ti", "2a", 0, 0, 0], ["Se", "4e", 0, 0, 0.1615], ["S", "4c", 0, 0.5, 0]], "relaxed_in": "r²SCAN+rVV10", "starting_structure": "a guess, made by putting other elements into another crystal's structure, and relaxing or resizing it with learned potentials"}, "values": {"gap_slope_with_pressure_meV_per_GPa": null, "gap_slope_with_log_volume_eV": null, "least_direct_gap_slope_with_log_volume_eV": null, "hydrostatic_bulk_modulus_GPa": 58.8}, "ground_state": {"method": "r²SCAN+rVV10", "program": "dft", "energy_above_hull_meV_per_atom": 0, "band_gap_eV": 0.05, "magnetic_order": "none"}, "notes_on_the_results": {"notes": ["With 1% less and more volume (steps of 0.01 in ln V), and the shape and atoms relaxed, the pressure changes by +0.60 and −0.57 GPa, which is a bulk modulus of 58.8 GPa. Each 1% of volume changes a by 0.30% and c by 0.40%.", "The r²SCAN+rVV10 gap falls under 0.05 eV, which counts as none, when squeezed, so no slope is given. From the squeezed cell to the stretched one, the conduction bands begin 0.034, 0.053 and 0.071 eV above the top of the valence bands.", "The remaining notes are on the crystal's structure and ground state.", "In r²SCAN+rVV10, a gap as narrow as this crystal's is often half the real one, or less."]}, "run_times": {"this_property": ["r²SCAN+rVV10 relaxation in a fixed cell, 5 runs (7 atoms, 512 k-points): from 7 s (1 step) to 14 s (4 steps) on 16 vCPUs (AMD EPYC), summing to 55 s.", "r²SCAN+rVV10 single point with band energies, 3 runs (7 atoms, 243 k-points, bands at 127 k-points): 6 to 8 s each on 16 vCPUs (AMD EPYC), summing to 21 s.", "Together these used 20 vCPU-minutes."]}}